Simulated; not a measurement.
{"conductor": "Pt2Al3 (space group P-3m1)", "space_group": "P-3m1 (164)", "shape": "a free-standing wire along [2-1-10]", "atoms_in_the_bare_cut's_repeat": "Al12Pt8", "nominal_diameter_nm_at_r²SCAN's_lattice": 0.98, "series": ["The wires of Pt2Al3 (space group P-3m1) along [2-1-10]"], "about": "The ballistic conductance counts the channels that are open along the current, with the atoms at rest. It's the most that this perfect periodic structure could pass, with ideal contacts, and isn't a resistivity: a real line conducts far less once it's longer than a mean free path, and roughness can scatter its surface's states most.", "method": "Plane-wave PAW DFT in VASP, in r²SCAN, PBEsol, RPBE and PBEsol+SOC, at 450 eV, with the datasets Al and Pt, about 11 Å of vacuum and no dipole correction. The structure is r²SCAN's, and in PBEsol and RPBE it's scaled evenly to that method's own bulk volume, without being relaxed again. PBEsol+SOC adds spin–orbit coupling to PBEsol's converged potential, without further self-consistency. The self-consistent run, which gives the work function, has a Gaussian smearing of 0.06 eV, and k-points that span 60 Å or more. In its fixed potential we took the bands and their slopes at 43 k-points in r²SCAN, on a mesh that is 3 times as fine near the Fermi level. Our own script then continued each level linearly across its cell of that mesh, found the chemical potential at 300 K, and averaged the number of open channels over the electrons' energies. The bulk's values are calculated likewise, along the same direction. The nominal diameter and cross-section are those of a cylinder that holds the conductor's atoms at the bulk's mean volume for an atom. The excess energy is at 0 K, over as much of the bulk crystal as its atoms make. 1 fΩ m² is 10⁻¹⁵ Ω m², and one quantum is 77.5 µS.", "structure_found_by": "Of the round cuts of about this diameter through the crystal, we took the one that breaks the fewest bonds for its girth and keeps near the formula, by a count of bonds and not by DFT. It keeps r²SCAN's bulk lattice along its axis, in the shortest repeat. PBEsol relaxed all its atoms, both as cut and from a shaken start with no symmetry. The shaken one ended no lower, to within 7 meV, so r²SCAN then relaxed the other. Longer repeats and other packings weren't searched, so it needn't be the lowest form, and a real wire might reconstruct or break up. r²SCAN's relaxation has 0.1 eV of smearing, and k-points that span 80 Å or more. With those it also tried a start with parallel moments and one with mixed signs. No moment of 0.1 μB stayed that lowers the cell by 3 meV, so the final runs start with no spin. r²SCAN was also searched again with its final run's settings, from parallel and mixed moments, and the lowest settled state is taken if it's over 3 meV lower, in that method alone and with no further relaxation.", "tests": "Our sums gave free electrons' exact conductance within 1% in one, two and three dimensions, but they can miscount at a node or a small gap, usually upwards, unless the mesh there is very fine. Several metals' bulk conductances are within about 1% of those that a second code, our DFT code, gave by another method, and CoSi's and CuAl2's within 3%. A finer mesh moved most tested bulks' by at most about 1%. In six wires, of Cu, Ru, Mo, NiAl, CoSi and NbAs, a cutoff of 600 eV, 5 Å more vacuum or denser k-points in the self-consistent run moved r²SCAN's conductance by at most 1.3%, its excess energy by 0.2% and its work function by 0.09 eV (2%). Two other settings matter more. ", "lab_check": "The conductance hasn't been checked against measurements. The work functions missed our check, on 24 clean faces of ten elements, in films of 1.5 nm or more, against Derry, Kern and Worth's recommended values (as arXiv:1902.07811 quotes them). On average r²SCAN's were 0.28 eV (5.9%) off, PBEsol's 0.20 eV (4.2%) and RPBE's 0.41 eV (8.7%), mostly too low, where our mark was 5%. Their changes between faces were 38 to 43% off, against a mark of 35%, though about 89% had the right sign.", "doubts": ["Some of these results are doubtful; see the notes after them."], "results": {"r²SCAN": {"ballistic_conductance_along": {"[2-1-10]": {"in_quanta_of_2e2_over_h": 8.23, "per_area_of_the_cross_section_per_fOhm_m2": 0.843, "the_bulk's_per_fOhm_m2": 0.484, "over_the_bulk's": 1.74, "quanta_with_the_chemical_potential_shifted_by_eV": {"-0.2": 6.35, "-0.1": 8.55, "+0.1": 5.78, "+0.2": 5.79}, "conductivity_over_the_bulk's_if_all_states_had_one_lifetime": 1.09}}, "density_of_states_at_the_chemical_potential_per_eV_and_atom_of_the_conductor": 0.444, "the_bulk's_density_of_states": 0.167, "work_function_eV": 4.36, "excess_energy_eV_per_atom": 0.788, "excess_energy_per_nominal_surface_J_m2": 1.95}, "PBEsol": {"lengths_scaled_by": 0.9989, "ballistic_conductance_along": {"[2-1-10]": {"in_quanta_of_2e2_over_h": 8.07, "per_area_of_the_cross_section_per_fOhm_m2": 0.828, "the_bulk's_per_fOhm_m2": 0.485, "over_the_bulk's": 1.71, "quanta_with_the_chemical_potential_shifted_by_eV": {"-0.2": 6.57, "-0.1": 8.45, "+0.1": 5.82, "+0.2": 5.92}, "conductivity_over_the_bulk's_if_all_states_had_one_lifetime": 1.06}}, "density_of_states_at_the_chemical_potential_per_eV_and_atom_of_the_conductor": 0.461, "the_bulk's_density_of_states": 0.176, "work_function_eV": 4.31, "excess_energy_eV_per_atom": 0.795, "excess_energy_per_nominal_surface_J_m2": 1.97}, "RPBE": {"lengths_scaled_by": 1.0132, "ballistic_conductance_along": {"[2-1-10]": {"in_quanta_of_2e2_over_h": 7.78, "per_area_of_the_cross_section_per_fOhm_m2": 0.777, "the_bulk's_per_fOhm_m2": 0.474, "over_the_bulk's": 1.64, "quanta_with_the_chemical_potential_shifted_by_eV": {"-0.2": 6.66, "-0.1": 8.55, "+0.1": 5.65, "+0.2": 5.08}, "conductivity_over_the_bulk's_if_all_states_had_one_lifetime": 1.02}}, "density_of_states_at_the_chemical_potential_per_eV_and_atom_of_the_conductor": 0.447, "the_bulk's_density_of_states": 0.181, "work_function_eV": 4.21, "excess_energy_eV_per_atom": 0.653, "excess_energy_per_nominal_surface_J_m2": 1.57}, "PBEsol+SOC": {"lengths_scaled_by": 0.9989, "ballistic_conductance_along": {"[2-1-10]": {"in_quanta_of_2e2_over_h": 7.08, "per_area_of_the_cross_section_per_fOhm_m2": 0.727, "the_bulk's_per_fOhm_m2": 0.478, "over_the_bulk's": 1.52, "quanta_with_the_chemical_potential_shifted_by_eV": {"-0.2": 5.36, "-0.1": 6.31, "+0.1": 5.21, "+0.2": 5.5}, "conductivity_over_the_bulk's_if_all_states_had_one_lifetime": 0.821}}, "density_of_states_at_the_chemical_potential_per_eV_and_atom_of_the_conductor": 0.512, "the_bulk's_density_of_states": 0.178}}, "agreement_on_the_conductance_per_area": {"[2-1-10]": {"range_across_methods_as_percent_of_their_mean": 15, "it_is": "above the bulk's in every method"}}, "inside_the_wire": {"about": "In r²SCAN. The shares of the conductance along [2-1-10] weigh each state by its projections on the atoms' spheres, which favour d orbitals.", "a_bond_joins_atoms_of_the_ideal_cut_within_A": 3.09, "percent_of_the_bulk's_bonds_lost": 27, "mean_change_in_a_bond's_length_percent": -0.7, "widest_distance_across_between_nuclei_A": 9.7, "percent_of_atoms_that_lost_a_bond": 80, "percent_of_the_conductance_on_those": 80}, "structure_in_r²SCAN": {"repeat_A": [[4.2083, 0.0, 0.0]], "currents'_directions": {"[2-1-10]": [1.0, 0.0, 0.0]}, "atoms_A": [["Al", 2.104, 4.029, 9.646], ["Al", 2.104, 6.071, 7.848], ["Pt", 2.104, 3.676, 7.205], ["Pt", 2.104, 6.424, 10.288], ["Al", 0.0, 2.765, 8.116], ["Al", 0.0, 7.335, 9.377], ["Al", 0.0, 5.036, 11.627], ["Al", 0.0, 5.064, 5.866], ["Pt", 0.0, 2.704, 10.558], ["Pt", 0.0, 7.396, 6.936], ["Pt", 2.104, 3.925, 12.219], ["Pt", 2.104, 6.175, 5.275], ["Pt", 0.0, 2.565, 5.542], ["Pt", 0.0, 7.535, 11.952], ["Al", 2.104, 8.699, 11.959], ["Al", 2.104, 8.502, 6.441], ["Al", 2.104, 1.598, 11.053], ["Al", 2.104, 1.401, 5.535], ["Al", 2.104, 3.831, 4.507], ["Al", 2.104, 6.269, 12.987]]}, "notes_on_the_results": {"doubts": ["An atom moved by 0.6 Å from the ideal cut, so this has partly rebuilt itself, and may no longer have the named faces or the crystal's packing."]}, "run_times": ["r²SCAN relaxation of a bulk crystal, in VASP, 2 runs (5 atoms): 61 to 203 s each on 16 vCPUs (AMD EPYC, Intel Xeon).", "r²SCAN bands of a bulk crystal, in VASP (5 atoms): 246 s on 32 vCPUs (AMD EPYC).", "PBEsol relaxation of a bulk crystal, in VASP, 2 runs (5 atoms): 23 to 69 s each on 16 vCPUs (AMD EPYC).", "PBEsol bands of a bulk crystal, in VASP (5 atoms): 150 s on 32 vCPUs (Intel Xeon).", "RPBE relaxation of a bulk crystal, in VASP, 2 runs (5 atoms): 21 to 86 s each on 16 vCPUs (AMD EPYC).", "RPBE bands of a bulk crystal, in VASP (5 atoms): 104 s on 32 vCPUs (AMD EPYC).", "PBEsol bands with spin–orbit coupling of a bulk crystal, in VASP (5 atoms): 819 s on 32 vCPUs (AMD EPYC).", "PBEsol relaxation of a wire, in VASP, 2 runs (20 atoms): 264 to 363 s each on 32 vCPUs (AMD EPYC).", "r²SCAN relaxation of a wire, in VASP (20 atoms): 566 s on 32 vCPUs (AMD EPYC).", "r²SCAN single point of a wire, in VASP, 4 runs (20 atoms): 385 to 467 s each on 32 vCPUs (AMD EPYC, Intel Xeon).", "r²SCAN bands of a wire, in VASP (20 atoms): 762 s on 32 vCPUs (AMD EPYC).", "r²SCAN single point of a bulk crystal, in VASP (5 atoms): 490 s on 16 vCPUs (AMD EPYC).", "PBEsol bands of a wire, in VASP (20 atoms): 414 s on 32 vCPUs (Intel Xeon).", "PBEsol single point of a bulk crystal, in VASP (5 atoms): 208 s on 16 vCPUs (AMD EPYC).", "RPBE bands of a wire, in VASP (20 atoms): 396 s on 32 vCPUs (Intel Xeon).", "RPBE single point of a bulk crystal, in VASP (5 atoms): 136 s on 16 vCPUs (Intel Xeon).", "PBEsol bands with spin–orbit coupling of a wire, in VASP (20 atoms): 1,504 s on 32 vCPUs (AMD EPYC)."]}